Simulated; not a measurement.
{"formula": "EuNi2Sb2", "space_group": "I4/mmm", "property": "Bader charges", "method": {"name": "r²SCAN, with Bader's analysis of the density", "program": "our DFT code", "known_error": "In our tests on over 100 crystals, our DFT code's and VASP's mean charges of an element differed by 0.01 e in the median, and by about 0.3 e at most, in perchlorates, where our DFT code's match a calculation with all the electrons."}, "notes": ["A Bader charge is not an oxidation state: in a salt it's usually smaller, and in an alloy it also counts how the atoms share the space.", "Our own script averages the atoms' charges, and gives any maximum of the density on a bond between two like atoms of a non-metal or metalloid to those atoms.", "Electrons between the atoms, as in an electride, count as an atom's unless the density has a maximum there.", "The values leave out spin–orbit coupling.", "The remaining notes are on the crystal's structure and ground state.", "A real form can lie above another if it is made at high pressure or temperature. DFT can also misrank two forms, as r²SCAN puts rutile above anatase, and hcp Co above bcc.", "r²SCAN puts Eu's filled 4f levels too high, which narrows the gap of a compound of divalent Eu or closes it, and its volume can be 5% too small.", "r²SCAN can choose the wrong magnetic order in a metal."], "caution": "The crystal's structure or ground state is in some doubt; see the notes after the results.", "structure": {"cell": {"a": 4.378, "c": 10.713}, "sites": [["Eu", "2a", 0, 0, 0], ["Ni", "4d", 0, 0.5, 0.25], ["Sb", "4e", 0, 0, 0.3621]], "relaxed_in": "r²SCAN", "starting_structure": "a calculated one from the Materials Project"}, "values": {"mean_charges_e": {"Eu": 1.36, "Ni": -0.27, "Sb": -0.41}, "mean_basin_volumes_Å3": {"Eu": 20.4, "Ni": 15.2, "Sb": 25.9}}, "ground_state": {"method": "r²SCAN", "program": "our DFT code", "energy_above_hull_meV_per_atom": 24, "magnetic_order": "antiferromagnetic"}, "notes_on_the_results": {"notes": ["The remaining notes are on the crystal's structure and ground state.", "The crystal lies 24 meV per atom above another structure of this formula, one built by analogy with a form of PrNi₂Sb₂, in space group P4/nmm.", "Spin–orbit coupling takes the ground state's density of states at the Fermi level from 0.56 to 0.68 per eV per atom."]}, "run_times": {"this_property": ["Our DFT code, r²SCAN single point with Bader charges (10 atoms, 432 k-points, spin-polarised): 20 s on 16 vCPUs (AMD EPYC)."]}}